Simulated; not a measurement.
{"formula": "La7Y5", "space_group": "C2/m", "property": "a calculation that gave no result", "of": {"calculation": "small strains"}, "method": {"name": "small strains, for the crystal as relaxed in r²SCAN", "program": "The DFT code for the ground state"}, "notes": ["The remaining notes are on the crystal's structure and ground state.", "r²SCAN can give a metal moments that are too large, or that the real one lacks, and can choose the wrong order."], "structure": {"cell": {"a": 19.403, "b": 3.737, "c": 13.606, "beta": 118.14}, "sites": [["La", "2a", 0, 0, 0], ["La", "4i", 0.1397, 0, 0.7519], ["La", "4i", 0.1674, 0, 0.5035], ["La", "4i", 0.4722, 0, 0.7492], ["Y", "2d", 0, 0.5, 0.5], ["Y", "4i", 0.1922, 0, 0.2462], ["Y", "4i", 0.3311, 0, 0.9974]], "relaxed_in": "r²SCAN", "starting_structure": "a calculated one from the Alexandria database"}, "ground_state": {"method": "r²SCAN", "program": "dft", "energy_above_hull_meV_per_atom": 21, "magnetic_order": "antiferromagnetic"}, "notes_on_the_results": {"notes": ["A strained cell's calculation didn't finish."]}, "run_times": {"this_calculation": ["r²SCAN relaxation in a fixed cell for the elastic constants, out of memory (24 atoms, 12×12×12 k-mesh, spin-polarised): 58 s on 16 vCPUs (Intel Xeon)."]}}